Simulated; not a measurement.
{"formula": "NaMgAuTe2", "space_group": "P2/c", "property": "spin–orbit splittings at the band edges", "method": {"name": "r²SCAN with spin–orbit coupling", "program": "dft", "known_error": "In our tests on 11 semiconductors with no atom heavier than tellurium, r²SCAN's split-off energies were typically 5% under the measured ones (in Carrier and Wei, arXiv:cond-mat/0403409), while its gaps are usually too narrow, and its spin splittings have had only one test against measurement (Sakano et al., arXiv:1205.3005)."}, "notes": ["The bands, and so the gap, were made self-consistent with spin–orbit coupling, with no atom moved.", "The crystal has an inversion, which with time reversal keeps every level twofold, so no band's spins are split.", "Coordinates of k are in the reciprocal axes of the conventional cell.", "The remaining notes are on the crystal's structure and ground state.", "The gap in r²SCAN+rVV10 is typically 20 to 30% too narrow, by our tests.", "With spin–orbit coupling a gap in r²SCAN+rVV10 is usually too narrow, so it needn't be nearer the real one than the gap without."], "values": {"r²SCAN_gap_without_the_coupling_eV": 1.54, "r²SCAN_gap_with_the_coupling_eV": 1.41, "valence_top_at": "zone-boundary point k = (0.5, 0, 0)", "conduction_bottom_at": "near k = (0.16, 0, −0.03)", "valence_spin_splitting_meV": 0, "valence_spin_splitting_coefficient_α_eV_Å": 0, "conduction_spin_splitting_meV": 0, "conduction_spin_splitting_coefficient_α_eV_Å": 0}, "structure": {"cell": {"a": 7.381, "b": 5.204, "c": 7.633, "beta": 101.44}, "sites": [["Na", "2e", 0, 0.3556, 0.25], ["Mg", "2f", 0.5, 0.9721, 0.25], ["Au", "2b", 0.5, 0.5, 0], ["Te", "4g", 0.2295, 0.1759, 0.9633]], "relaxed_in": "r²SCAN+rVV10", "starting_structure": "a calculated one from the Alexandria database"}, "ground_state": {"method": "r²SCAN+rVV10", "program": "dft", "energy_above_hull_meV_per_atom": 47, "magnetic_order": "none"}, "notes_on_the_results": {"notes": ["Without the coupling, neither edge is a threefold level that lies clear of the other bands, so no split-off energy is given."]}, "run_times": {"this_property": ["r²SCAN single point, 2 runs (10 atoms): 10 s (36 k-points) and 26 s (128 k-points) on 4 vCPUs (Intel Xeon).", "r²SCAN single point with band energies (10 atoms, 36 k-points, bands at 96 k-points): 12 s on 16 vCPUs (Intel Xeon).", "r²SCAN single point with band energies, 3 runs (10 atoms, 36 k-points): from 12 s (bands at 10 k-points) to 18 s (bands at 26 k-points) on 4 vCPUs (Intel Xeon), summing to 44 s.", "r²SCAN+SOC single point with band energies (10 atoms, 36 k-points, with a search for the band edges over many further k-points): 16 s on 16 vCPUs (Intel Xeon).", "Together these used 13 vCPU-minutes."]}}